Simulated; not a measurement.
{"formula": "Sr2Ni3N2", "space_group": "Cmce", "property": "relaxed structure and formation energy", "method": {"name": "r²SCAN", "program": "dft", "known_error": "On magnetic metals in our tests, it missed measured formation enthalpies by 0.08 eV per atom and volumes by 2% on average. Its competing phases and elements may have used any of our builds. Put on one zero, their energies agreed within 0.13 meV per atom in nine of ten, but about one magnetic run in fifty ended in another state."}, "notes": ["A learned potential took the relaxation's first steps, and DFT finished it. No distortion of lower symmetry was looked for, except any that an order of spins or orbitals brings, so the crystal may be unstable against one.", "In our tests the cohesive energies of 22 transition metals missed by 0.4 eV per atom on average, and a compound carries its elements' errors in proportion.", "The states at the Fermi level are averaged over about 0.1 eV.", "A label such as Ni1 counts that element's sites, in the structure's order.", "r²SCAN can give a metal moments that are too large, or that the real one lacks, and can choose the wrong order."], "caution": "Some of these results are doubtful; see the notes after them.", "structure": {"cell": {"a": 7.092, "b": 9.673, "c": 7.078}, "sites": [["Sr", "8f", 0, 0.1703, 0.4074], ["Ni", "4a", 0, 0, 0], ["Ni", "8e", 0.25, 0.422, 0.25], ["N", "8f", 0, 0.0743, 0.7574]], "relaxed_in": "r²SCAN", "before_relaxation": {"source": "a guess, made by putting other elements into another crystal's structure, and relaxing or resizing it with learned potentials", "space_group": "Aea2", "cell": {"a": 7.06, "b": 9.738, "c": 7.068}, "sites": [["Sr", "8b", 0.0938, 0.1673, 0], ["Ni", "4a", 0, 0, 0.4798], ["Ni", "8b", 0.2452, 0.4199, 0.7505], ["N", "8b", 0.2368, 0.4204, 0.0019]]}}, "values": {"formation_energy_eV_per_atom": -0.536, "energy_above_hull_meV_per_atom": 22, "cohesive_energy_eV_per_atom": 4.41, "band_gap_eV": 0.0, "states_at_fermi_level_per_eV_per_atom": 0.37, "unenhanced_sommerfeld_coefficient_mJ_per_K2_per_mol_of_atoms": 0.88, "density_g_per_cm3": 5.19, "volume_Å3_per_atom": 17.34, "magnetic_order": "antiferromagnetic", "kind_of_order_is_decided_in_this_method": false, "net_moment_μB_per_formula_unit": 0.0, "dimensions_of_bonding": 3, "is_polar": false, "nearest_neighbours_Å": {"Ni–N": 1.77, "Sr–N": 2.64}, "neighbours": {"Sr": "3 N (1 at 2.64, 1 at 2.65 and 1 at 2.69 Å) and 8 Ni at 3.13 to 3.32 Å [distorted SrN₃ trigonal plane]", "Ni1": "2 N at 1.86 Å (180° apart), 4 Ni at 2.62 Å and 4 Sr (2 at 3.26 and 2 at 3.32 Å)", "Ni2": "2 N at 1.77 Å (178° apart), 2 Ni at 2.62 Å and 6 Sr (2 at 3.13, 2 at 3.19 and 2 at 3.21 Å)", "N": "3 Ni (2 at 1.77 and 1 at 1.86 Å) and 3 Sr (1 at 2.64, 1 at 2.65 and 1 at 2.69 Å) [NNi₃Sr₃ octahedron, angles 84 to 94°]"}, "shortest_distances_of_other_pairs_Å": {"Sr–Sr": 3.55}, "lowest_mixture_of_other_formulas": [{"formula": "SrNiN", "space_group": "Pnma", "share_of_atoms": 0.857, "formation_energy_eV_per_atom": -0.651, "structure_is_from": "the Materials Project"}, {"formula": "Ni", "share_of_atoms": 0.143}], "energy_above_that_mixture_meV_per_atom": 22}, "notes_on_the_results": {"notes": ["The hull is built from a list of measured and predicted phases of these elements, in the same method. Most of those were relaxed by a learned potential and then loosely by DFT, which in a few left the potential's cell as it was. Where a further search of such a phase's structure and magnetic order ended lower and lowers the hull, that result counts.", "The crystal's relaxation began in space group Aea2 with 14 atoms in the primitive cell, and ended within 0.03 Å of the higher symmetry of space group Cmce.", "Through its 3 N, Sr shares an edge with 1 Sr, and corners with 4 Sr (Sr–N–Sr 93 to 177°). That count leaves out Ni.", "The formation energy is relative to fcc Sr (ferromagnetic in r²SCAN, unlike the real metal; the moments lower that metal by about 8 meV per Sr atom), ferromagnetic fcc Ni and N₂ molecules.", "No other structure of this formula was found to lie lower.", "The magnetic order is undecided, since the lowest states are too close to rank with confidence.", "Without a U, r²SCAN may turn an insulating nitride with moments into a metal: in our tests HSE06 opened a gap of over 0.3 eV in 12 of 40 such metals."]}, "run_times": {"relaxation_and_ground_state": ["The learned potential PET-OMat, first guess at the structure, which DFT may not use (14 atoms): 13 s on 4 vCPUs (AMD EPYC).", "r²SCAN single point, 4 runs (14 atoms): from 19 s (128 k-points, light settings) to 41 s (128 k-points, spin-polarised, light settings) on 4 vCPUs (AMD EPYC), summing to 2.1 min.", "r²SCAN single point, 15 runs (spin-polarised): from 16 s (14 atoms, 128 k-points, light settings) to 43 s (28 atoms, 192 k-points) on 16 vCPUs (AMD EPYC), summing to 6.6 min.", "r²SCAN relaxation, 6 runs: from 29 s (14 atoms, 192 k-points, 7 steps) to 99 s (28 atoms, 96 k-points, spin-polarised, 8 steps) on 16 vCPUs (AMD EPYC), summing to 4.8 min.", "r²SCAN single point, 3 runs (14 atoms, 128 k-points, spin-polarised, light settings): 51 s to 4.0 min each on 16 vCPUs (AMD EPYC), summing to 6.2 min.", "r²SCAN single point with band energies (28 atoms, 192 k-points, bands at 114 k-points, spin-polarised): 1.8 min on 16 vCPUs (AMD EPYC).", "Together these used 5.3 vCPU-hours."]}}